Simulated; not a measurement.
{"fragment": "CNH", "formula": "CHN", "face": "IrSi(011)", "about": "Part of a network of reactions for the thermal atomic layer deposition of IrSi on itself. The slab was cut from the crystal at rev-vdW-DF2's lattice (a = 5.556, b = 3.295, c = 6.265 Å), and is 7.4 Å thick, with its lowest 50% of atoms held and Si outermost. In rev-vdW-DF2 it had the lowest surface energy, by only 1 to 3%, of 38 endings of 9 low-index faces that aren't polar, each in its smallest cell, at chemical potentials midway between those of the film's equilibria with its two neighbouring solids. In rev-vdW-DF2's tests of this slab with Cl, CO and an adatom, a finer k-mesh than the energies' moved an energy of adsorption by up to 0.03 eV (1.6%), and more held layers by 0.07 eV (4.1%), where the percentages are of those energies' mean size.", "method": "Plane-wave PAW DFT. rev-vdW-DF2 made the structures and vibrations, from starts that learned potentials proposed, and r²SCAN+rVV10, optB88-vdW and RPBE are single points on those structures. optB88-vdW is close kin to rev-vdW-DF2, so their agreement shows little, and RPBE has no dispersion, so it binds large fragments too weakly. A star marks what is adsorbed. Each fragment is alone in its cell on a clean face, where a film that grows is crowded and rough. Energies are electronic, with no zero-point energy unless they say so. The slab is Ir48Si48, with its lowest 48 atoms held, in a cell of 1.57 nm² by 25 Å, with a dipole correction. Its k-mesh is 2×2 shifted for structures and 2×2 shifted for energies, which are extrapolated from a Gaussian smearing of 0.2 eV. Each energy had a search for lower electronic states. rev-vdW-DF2's also tested for a magnet, and the other methods have spin only where it found one. Free molecules and solids were relaxed in rev-vdW-DF2 too, in cells and meshes of their own, and each method has one cutoff for them and the slab. Atoms count as bonded within 1.22 times the sum of their covalent radii plus 0.1 Å, and hollows of different stacking aren't told apart. Wavenumbers are with the slab held still, so by the reduced mass the stretch of a bond to one of its atoms is too low, by up to about half where that atom is much the lighter.", "search": "The learned potential PET-MAD relaxed 40 starts, which were made by docking it at random sites. It then tried 16 changes to the lowest. Another learned potential relaxed 96 more starts. DFT relaxed 4 of the proposed structures.", "known_errors": ["Against 9 binding energies of H, O and small molecules on Ru, Rh and Ir, derived from measurements, the mean absolute error was 0.33 eV (29% of the mean size) in rev-vdW-DF2, 0.49 (43%) in r²SCAN+rVV10, 0.33 (29%) in optB88-vdW and 0.29 (25%) in RPBE. In rev-vdW-DF2, all of them were too strong. RPBE's error is mostly that of NH₃ and two alkanes, which it binds too weakly or not at all. In rev-vdW-DF2, 7 differences between them of over 0.2 eV (0.61 on average) were 25% off, and 100% had the right sign. So rev-vdW-DF2 missed our pass mark (0.2 eV and 25%, with differences under 50% off and 85% right in sign). Trends between faces are barely tested. No measured case had a halogen, a precursor or a large ligand, or was on Mo or a compound.", "A random 75 early fragments were searched again, about three times as hard and from another seed. In rev-vdW-DF2 that found a state over 0.1 eV lower (3% of a mean formation energy) in 6 of them, by at most 0.8 eV. The larger ones among them had had about 50 to 65 starts on PET-MAD, where later ones have 112."], "formation_energy_eV": {"reaction": "CH4(g) + NH3(g) → CNH* + 3 H2(g)", "rev-vdW-DF2": 1.65, "r²SCAN+rVV10": 1.88, "optB88-vdW": 1.64, "RPBE": 2.26, "range": "0.62 eV, 33% of their mean size (0.24 eV without RPBE)", "signs": "agree"}, "in_rev-vdW-DF2": {"bonded": "C to 2 Ir and 1 Si; N to 1 Si", "bonds_to_the_slab_Å": {"C1–Ir(s)": [2.0, 2.0], "C1–Si(s)": [2.39], "N2–Si(s)": [1.88]}, "own_bonds_Å": {"C1–N2": 1.32, "N2–H3": 1.03}, "bader_charge_e": -0.74, "bader_charges_e": {"C1": 0.27, "N2": -1.4, "H3": 0.4}, "work_function_eV": {"clean": 4.95, "with_it": 4.74}, "d_band_centre_of_the_bonded_atoms_when_clean_eV": -2.11, "largest_move_of_a_slab_atom_Å": 0.4, "poses_and_their_eV_above_it_on_the_structures_mesh": [["C to 2 Ir and 1 Si; N to 1 Si", 0.0], ["C to 2 Ir and 1 Si; N to 1 Si", 0.25], ["C to 2 Ir", 0.37], ["C to 1 Ir", 0.62]], "structure_Å": "C1 0.00 0.00 0.75; N2 0.17 -1.06 1.53; H3 -0.57 -1.32 2.19; Ir(s) 1.15 0.16 -0.88; Ir(s) -1.32 1.16 -0.20; Si(s) 0.93 -2.13 0.18"}, "run_times": ["a search for a fragment's poses with the learned potential PET-MAD (99 atoms): 213 s on 16 vCPUs (AMD EPYC).", "relaxations with a learned potential, and not DFT (99 atoms): 12 s on one shared H100.", "rev-vdW-DF2 relaxation of a slab, 5 runs (96 to 99 atoms): 55 to 384 s each on 16 vCPUs (AMD EPYC, Intel Xeon).", "rev-vdW-DF2 single point on a slab, with a search for lower electronic states, 3 runs (96 to 99 atoms): 29 to 446 s each on 16 vCPUs (AMD EPYC, Intel Xeon).", "r²SCAN+rVV10 single point on a slab, with a search for lower electronic states, 2 runs (96 to 99 atoms): 116 to 168 s each on 16 vCPUs (AMD EPYC).", "optB88-vdW single point on a slab, with a search for lower electronic states, 2 runs (96 to 99 atoms): 31 to 35 s each on 16 vCPUs (AMD EPYC).", "RPBE single point on a slab, with a search for lower electronic states, 2 runs (96 to 99 atoms): 21 to 116 s each on 16 vCPUs (AMD EPYC, Intel Xeon).", "rev-vdW-DF2 force constants of an adsorbate by finite differences in the DFT code (99 atoms): 520 s on 16 vCPUs (Intel Xeon)."]}